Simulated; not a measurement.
{"title": "Diffusion of Co through CsCl-type RuSi, by Si vacancies", "series": ["Co in silicides, on a non-metal's site", "Guests in CsCl-type RuSi, on the Si site"], "method": "Plane-wave PAW DFT in our DFT code, in a neutral periodic cell of the ideal crystal, of fixed size, at 0 K, with no zero-point energy or spin–orbit coupling. The learned potential PET-OMat-S 1.0 proposed starting structures, and gives none of the values. r²SCAN relaxed them with quicker settings: a 2×2×2 k-mesh, a smearing of 0.2 eV, coarser grids, larger cores for a host's late metals, and plane waves that fade out around 390 eV. r²SCAN's energies are single points at those structures, on a 6×6×6 mesh (interpolated from a coarser one) with that cutoff at 510 eV and a search for lower electronic and magnetic states, and are extrapolated from a smearing of 0.1 eV to none. PBEsol, RPBE and optB86b-vdW gave single points on the coarse mesh, with spin only where r²SCAN has moments and with those structures stretched to each one's own lattice, and take r²SCAN's correction for the mesh.", "search": "The potential found 14 forms and tried 78 paths between them. r²SCAN then made 16 relaxations, screened the saddles that could matter by single points, and made 4 climbing-image elastic bands, from bent starts. No saddle's vibrations were calculated. The search allows one vacancy, within 5.3 Å of the guest, and at most one host atom on a wrong site, so it leaves out clusters of vacancies. This is diffusion through the perfect lattice, while in a real film grain boundaries are often much faster.", "definitions": "The migration barrier is the highest saddle of the lowest path found on which the guest can travel without end, over the defect's lowest form. The pair has to travel as a whole, so the vacancy must also get round the guest, or leave it and come back. A binding energy is positive where the two attract. The activation energies are the highest saddle over the lone guest on its site, with and without the cost of making the vacancy, and hold at low temperature while few guests are paired. But where a vacancy costs less than the binding energy, most guests on these sites are paired in equilibrium, so the one with equilibrium vacancies counts from the pair, and equals the migration barrier. Clusters aren't allowed for. A guest that prefers another sort of site has to pay that difference too. A removed host atom goes to a reservoir at either of two limits. Each is where the host meets that pure element (hexagonal close-packed Ru; diamond-cubic Si) or, if that comes first, where the other element's vacancies cost nothing. Each method has its own limits, which are named as in r²SCAN. These are outer bounds, which ignore antisites, the host's other compounds and any that the guest would form. A relaxation volume is by how much the defect would swell a free crystal, and directions are on the conventional cell's three axes.", "known_errors": "Against measurements, the main method's activation energies with equilibrium vacancies, taken at a pure element's chemical potential or midway between the two and not at these records' narrower limits, were 51% off on average (2.25 eV, and at worst 101% too high, for Mo in MoSi₂) for 10 cases in TiC, ZrC, NbC, NiAl, MoSi₂, TiSi₂, CoSi₂ and TiN, and 9 were too high. That misses our mark for the values. The other functionals erred alike. The cell's size and the search's limits explain a part. The rest, which wasn't tested, is probably that real samples are off stoichiometry, and diffuse by clusters of defects or along boundaries. So diffusion in a real film may be many decades faster. The barrier wasn't checked apart from the other terms. In tests, a final mesh 1.6 times as dense moved 9 barriers by 0.01 eV on average (0.4% of their size, and 0.03 eV at most), and 21 vacancies' formation energies by 0.03 eV on average (1.4% of their size, and 0.13 eV at most). Cells of twice the size moved 14 barriers by 0.09 eV on average (3.0% of their size, and 0.39 eV at most), and 12 vacancies' formation energies by 0.07 eV on average (2.3% of their size, and 0.29 eV at most). VASP in our DFT code's place moved 7 barriers by 0.01 eV on average (0.3% of their size, and 0.02 eV at most), and 4 vacancies' formation energies by 0.01 eV on average (0.3% of their size, and 0.02 eV at most). The search can miss a lower path or form. Of 53 routes that a test searched again, twice as hard and with other potentials, 4 ended with a saddle or a resting form over 0.1 eV lower, and 2 with one that much higher, by up to 23% of the barrier. Binding energies are less sure in proportion. The denser mesh moved 7 of them by 0.03 eV on average (9% of their size, and 0.06 eV at most), and the larger cells moved 10 by 0.04 eV (10%, and 0.14 eV at most).", "doubts": ["Some of these results are doubtful; see the notes after them."], "host": {"name": "CsCl-type RuSi", "structure": "CsCl type", "space_group": "Pm-3m (221)", "r²SCAN lattice constants, Å": [2.914, 2.914, 2.914], "r²SCAN bulk modulus, GPa": 279, "supercell": "108 sites, at least 12.36 Å from their images", "formation energy, eV per atom": {"r²SCAN": -0.65, "PBEsol": -0.71, "RPBE": -0.6, "optB86b-vdW": -0.59}, "r²SCAN mean Bader charges, e": {"Ru": -0.78, "Si": 0.78}, "r²SCAN chemical potentials, in eV from the pure elements'": {"Si-rich": {"Ru": -1.3, "Si": 0.0}}}, "values": {"migration barrier, eV": {"r²SCAN": 2.83, "PBEsol": 3.31, "RPBE": 2.84, "optB86b-vdW": 3.03}, "vacancy's formation energy, eV": {"against pure Si": {"PBEsol": 0.92, "RPBE": 0.47, "optB86b-vdW": 0.6}, "Ru-rich (where Si vacancies cost nothing)": {"r²SCAN": 0.0, "PBEsol": 0.0, "RPBE": 0.0, "optB86b-vdW": 0.0}, "Si-rich": {"PBEsol": 0.92, "RPBE": 0.47, "optB86b-vdW": 0.6}}, "activation energy with equilibrium vacancies, eV": {"Ru-rich (where Si vacancies cost nothing)": {"r²SCAN": 3.07, "PBEsol": 3.31, "RPBE": 2.84, "optB86b-vdW": 3.03}, "Si-rich": {"r²SCAN": 3.34, "PBEsol": 4.18, "RPBE": 3.22, "optB86b-vdW": 3.54}}, "binding energy of the lowest pair, eV": {"r²SCAN": -0.24, "PBEsol": 0.04, "RPBE": 0.08, "optB86b-vdW": 0.1}, "activation energy at a fixed concentration of vacancies, eV": {"r²SCAN": 3.07, "PBEsol": 3.26, "RPBE": 2.75, "optB86b-vdW": 2.93}, "r²SCAN binding energy of a pair 5.05 Å apart, partly with the quicker settings, eV": -0.56, "the path's highest hop that moves the guest": {"in which": "the guest moves 2.78 Å", "its top over the lowest pair, eV": {"r²SCAN": 2.83, "PBEsol": 3.31, "RPBE": 2.84, "optB86b-vdW": 3.03}}, "directions": "That barrier is for travel in all three dimensions."}, "rates": {"about": "Each is log₁₀ of a rate in s⁻¹, as ν exp(−E/kT) with that functional's energy. ν is 5.1 THz, the frequency in a sine-shaped well of the limiting hop's r²SCAN height, length and mass. That leaves out the entropy and the number of equivalent hops, which can add two or more decades, and an error of 0.1 eV is 0.75 decades at 400 °C.", "one pair's passages over the highest saddle": {"100 °C": {"r²SCAN": -25.5, "PBEsol": -32.0, "RPBE": -25.6, "optB86b-vdW": -28.2}, "400 °C": {"r²SCAN": -8.5, "PBEsol": -12.1, "RPBE": -8.5, "optB86b-vdW": -10.0}, "800 °C": {"r²SCAN": -0.6, "PBEsol": -2.8, "RPBE": -0.6, "optB86b-vdW": -1.5}}}, "the lowest form, in r²SCAN": {"form": "The guest is on a site of Si, 0.01 Å from its centre. Empty site: Si (4.1 Å from the guest).", "guest's nearest atoms' distances, Å": {"Ru": [2.55, 2.55, 2.58, 2.58, 2.58, 2.58, 2.58, 2.58], "Si": [2.83, 2.84, 2.85, 2.85, 2.86, 2.86]}, "guest's Bader charge, e": 0.49, "guest's Bader volume, Å³": 9.5, "guest's moment, μB": 1.89, "relaxation volume, Å³": -6.4, "atoms around the guest (x y z from it, Å)": "Ru 1.45 1.52 1.45; Ru 1.45 -1.52 1.45; Ru -1.49 1.48 -1.49; Ru -1.49 -1.48 -1.49; Ru -1.50 -1.48 1.49; Ru -1.50 1.48 1.49; Ru 1.49 1.48 -1.50; Ru 1.49 -1.48 -1.50; Si 0.01 2.83 0.01; Si 0.01 -2.84 0.01; Si 0.09 0.00 2.84; Si 2.85 0.00 0.09; Si 0.00 0.00 -2.86; Si -2.86 0.00 0.00"}, "the highest saddle, in r²SCAN": {"on a hop in which": "the guest moves 2.78 Å", "guest's nearest atoms' distances, Å": {"Ru": [2.32, 2.32, 2.32, 2.32]}, "guest's Bader charge, e": 0.37, "guest's Bader volume, Å³": 12.2, "guest's moment, μB": 1.98, "relaxation volume, Å³": 1.3, "atoms around the guest (x y z from it, Å)": "Ru -1.64 0.00 -1.65; Ru 1.65 0.00 -1.64; Ru -1.63 0.00 1.66; Ru 1.64 0.00 1.65; Si -2.83 1.44 0.01; Si -2.83 -1.44 0.01; Si 0.01 1.44 -2.84; Si 0.01 -1.44 -2.84; Si 2.85 1.44 0.01; Si 2.85 -1.44 0.01; Si 0.01 1.45 2.86; Si 0.01 -1.45 2.86"}, "path": {"about": "Energies here are r²SCAN's with the quicker settings, over form A, which is the lowest with the final ones. These hops can be repeated without end, and each round advances the guest by 2.06 Å along [1 0 -1] on average.", "forms": {"A": {"energy, eV": 0.0, "form": "The guest is on a site of Si, 0.01 Å from its centre. Empty site: Si (4.1 Å from the guest)."}, "B": {"energy, eV": 0.17, "form": "The guest is on a site of Si, 0.01 Å from its centre. Empty site: Si (4.1 Å from the guest)."}, "C": {"energy, eV": 0.43, "form": "The guest is on a site of Si, 0.07 Å from its centre. Empty site: Si (2.8 Å from the guest)."}}, "hops": [{"from": "B", "to": "C", "in which": "an atom of Si moves 2.73 Å", "top, eV": 2.07}, {"from": "C", "to": "C", "in which": "the guest moves 2.78 Å", "top, eV": 2.85}, {"from": "C", "to": "B", "in which": "an atom of Si moves 2.73 Å", "top, eV": 2.07}]}, "notes_on_the_results": {"doubts": ["The final run for the lowest pair fell 0.15 eV into another electronic or magnetic state, and the atoms weren't relaxed again.", "In r²SCAN the guest and a vacancy on the Si sites still repel by 0.56 eV when 5.05 Å apart. If that comes from the cell's size, that site's solution, binding and activation energies are off by up to as much.", "The final run for the lone guest fell 0.19 eV into another electronic or magnetic state, and the atoms weren't relaxed again."]}, "run_times": ["r²SCAN relaxation of the perfect supercell, in our DFT code (108 atoms): 90 s on 16 vCPUs (Intel Xeon).", "r²SCAN single points at the full cutoff, on the fine mesh with a search for lower electronic states, and on the coarse mesh, in our DFT code, 5 runs (107 to 108 atoms): 44 to 89 s each on one H100.", "single points in PBEsol, RPBE, optB86b-vdW, in our DFT code, 4 runs (107 to 108 atoms): 10 to 65 s each on one H100.", "relaxations of a reference crystal or molecule in each functional, in our DFT code, 8 runs (2 to 8 atoms): 6 to 29 s each on 8 vCPUs (AMD EPYC).", "a search for forms and paths with the learned potential PET-OMat-S 1.0, which only proposes structures (107 atoms): 671 s on 8 vCPUs (AMD EPYC).", "a stretch of the search for the lowest path, which is many r²SCAN relaxations and elastic bands, in our DFT code (107 atoms): 304 s on one H100.", "a search for single sites' forms with the learned potential PET-OMat-S 1.0, which only proposes structures, 2 runs (107 to 108 atoms): 46 to 144 s each on 4 vCPUs (Intel Xeon).", "r²SCAN relaxations of one site, in our DFT code, 2 runs (107 to 108 atoms): 81 to 333 s each on 8 vCPUs (AMD EPYC, AMD EPYC 9755)."]}